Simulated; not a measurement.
{"reaction": "P(OEt)3 → P(OH)(OEt)2 + C2H4", "what": "Loss of an alkene from OEt in triethoxyphosphine, in the gas", "ligands": {"OEt": "ethoxo", "OH": "hydroxo"}, "about": "Each species is calculated as one uncharged molecule in vacuum, in its lowest form found, whatever its form in a real solid, liquid or vapour. Molecules are chosen to fill series, and some have never been made.", "series": ["Loss of an alkene from OEt in M(OEt)3, in the gas", "Loss of an alkene from X in PX3, in the gas"], "method": {"program": "The DFT code, in Gaussian basis sets, with all electrons and scalar relativity (X2C).", "structures": "Shapes, conformers and spins were searched with the learned potential OrbMol-v2. The lowest few of each spin were then relaxed in PBE0-D3(BJ), which also gave the harmonic vibrations. That used x2c-TZVPPall on C and H, and the energies' basis on other atoms.", "energies": "Single points on those structures, each with a search for lower electronic states, in x2c-TZVPPall (quadruple zeta from K on) with added diffuse functions, and with no counterpoise correction. Open shells are unrestricted, and so is a singlet where that lowers it. Each species has the spin that is lowest in ωB97M-V, which is the main method. ωB97M(2) is a double hybrid.", "CCSD(T)": "On restricted Hartree–Fock orbitals, in x2c-TZVPPall, plus MP2's change on going to x2c-QZVPPall with added diffuse functions. Hf to Hg instead have cc-pwCVTZ-PP and cc-pwCVQZ-PP, with core potentials. The valence is correlated, with any shells just under it, and the rest is frozen. It isn't extrapolated to a complete basis.", "thermal_terms": "An ideal gas at 1 bar, of rigid rotors with PBE0-D3(BJ)'s unscaled harmonic vibrations. The entropy of modes under about 100 cm⁻¹ is damped by Grimme's formula. Only one conformer counts, so entropies and free energies of floppy molecules are rough. All the methods share these terms, and the spin–orbit shift.", "charges_and_bond_orders": "Intrinsic charges and spin populations come from the DFT code's own form of intrinsic atomic orbitals, and bond orders are Wiberg–Mayer indices in similar orbitals.", "spin_orbit_coupling": "Only degenerate radicals' first-order lowering is counted, from their PBE0 orbitals, or for a free atom from the DFT code's built-in PBE atom."}, "check_against_measurements": "This kind of step is unchecked, as the check had no such case. On 16 measured enthalpies of reductive elimination (of H2, CH4, SiH4 or a halogen, mostly from groups 13 and 14), ωB97M-V is off by a mean of 11 kJ/mol (3.7%), and passes the marks that were set beforehand.", "check_of_the_search": "Of 139 random reactions that were searched again, with 2.5 times the effort and other random starts, 0 of 263 species and 2 of 32 saddles came out over 4 kJ/mol lower. The largest fall in a barrier was 41 kJ/mol (13%). The reaction enthalpies moved by a mean of 0.1 kJ/mol (0.04%). That leaves out 1 whose repeat hadn't ended.", "products_less_reactants": {"enthalpy_at_298_K_kJ_per_mol": {"ωB97M-V": 61.9, "PBE0-D3(BJ)": 73.7, "r²SCAN-D4": 67.2, "ωB97M(2)": 63.8, "CCSD(T)": 58.0}, "agreement": "The 5 values agree on its sign. They span 16 kJ/mol, or 25% of ωB97M-V's.", "its_parts_kJ_per_mol": {"ωB97M-V electronic energy": 73.5, "spin–orbit shift": 0.0, "PBE0-D3(BJ) zero-point energy": -14.8, "heating to 298 K": 3.2}, "PBE0-D3(BJ)_entropy_at_298_K_J_per_mol_K": 165, "ωB97M-V_Gibbs_energy_at_1_bar_kJ_per_mol": {"298 K": 13, "500 K": -23, "700 K": -58}, "D3(BJ)_dispersion's_part_of_PBE0's_value_kJ_per_mol": 11.0}, "barrier": {"path": "One step, in the reactant's spin, in which a hydrogen moves from the alkyl group's second carbon to the ligand's donor atom, whose bond to that group breaks. No other mechanism was searched, and one may be faster.", "search": "It's the lowest found in 48 tries with the learned potential OrbMol-v2, refined in PBE0-D3(BJ). Only the potential's own saddle, which lies close by, was followed downhill to both sides.", "check_against_measurements": "This kind of step is unchecked, as the check had no such case. A check on 9 measured activation energies (of β-hydride elimination from alkyls of B, Al and Ga, and of the decay of SiH4, Si2H6 and GeH4) missed its marks, as only 5 gave a saddle in PBE0. With ωB97M-V added for such saddles, 9 of the same cases give one, and ωB97M-V is off by a mean of 10 kJ/mol (6.3%), and most on Si2H6, whose saddle lies under its products. Its changes between like molecules are 83% off, and too few are clear for a verdict.", "from_the_separate_reactants_to_the_saddle_without_tunnelling": {"enthalpy_at_298_K_kJ_per_mol": {"ωB97M-V": 248.3, "PBE0-D3(BJ)": 242.3, "r²SCAN-D4": 225.3, "ωB97M(2)": 250.5, "CCSD(T)": 252.1}, "agreement": "The 5 values agree on its sign. They span 27 kJ/mol, or 11% of ωB97M-V's.", "its_parts_kJ_per_mol": {"ωB97M-V electronic energy": 269.7, "spin–orbit shift": 0.0, "PBE0-D3(BJ) zero-point energy": -21.4, "heating to 298 K": -0.1}, "PBE0-D3(BJ)_entropy_at_298_K_J_per_mol_K": -3, "ωB97M-V_Gibbs_energy_at_1_bar_kJ_per_mol": {"298 K": 249, "500 K": 249, "700 K": 248}, "D3(BJ)_dispersion's_part_of_PBE0's_value_kJ_per_mol": -3.5}, "saddle_in_PBE0-D3(BJ)": {"imaginary_wavenumber_cm⁻¹": 1607, "breaking": [{"bond": "C–H", "length_Å": 1.291, "order": 0.46}, {"bond": "O–C", "length_Å": 2.093, "order": 0.33}], "forming": [{"bond": "O–H", "length_Å": 1.397, "order": 0.27}], "moving_hydrogen's_intrinsic_charge_e": 0.35, "centre's_intrinsic_charge_e": 1.23, "atoms_Å": "P 0.000 0.000 0.000; C 0.563 2.043 -3.326; C 0.572 1.864 -1.830; O 0.253 0.511 -1.530; H 1.285 1.373 -3.796; H 0.824 3.071 -3.588; H -0.423 1.823 -3.737; H -0.161 2.527 -1.358; H 1.556 2.101 -1.415; C 1.167 1.933 3.061; C 0.995 2.573 1.837; O 1.125 0.743 0.828; H 0.305 1.796 3.702; H 1.164 0.964 2.207; H 2.140 1.953 3.536; H 0.007 2.778 1.447; H 1.834 2.964 1.278; C -3.052 1.308 -1.152; C -2.576 0.561 0.073; O -1.274 0.968 0.467; H -3.035 2.385 -0.977; H -4.076 1.018 -1.398; H -2.417 1.086 -2.011; H -2.586 -0.520 -0.113; H -3.239 0.753 0.921"}}, "rates": {"method": "Transition-state theory for this one path, with no tunnelling or recrossing. It's capped where the step or its reverse would outrun the collisions of hard spheres 5 Å across. It's the forward rate alone, in the high-pressure limit, so a small molecule at a reactor's pressure can be far slower, and a surface far faster. The rates aren't checked against measurements, and an error of 10 kJ/mol changes one 8-fold at 300 °C. The methods share their entropies, whose error can be tenfold too, and isn't in the spread.", "200 °C": {"log10_of_the_rate_per_s": {"ωB97M-V": -14.5, "PBE0-D3(BJ)": -13.8, "r²SCAN-D4": -12.0, "ωB97M(2)": -14.7, "CCSD(T)": -14.9}, "spread_across_methods_in_powers_of_ten": 3.0, "in_ωB97M-V": {"set_by": "the saddle", "ΔH_kJ_per_mol": 249, "log10_of_the_prefactor_of_exp(−ΔH/RT)_per_s": 13.0}}, "300 °C": {"log10_of_the_rate_per_s": {"ωB97M-V": -9.6, "PBE0-D3(BJ)": -9.1, "r²SCAN-D4": -7.5, "ωB97M(2)": -9.8, "CCSD(T)": -10.0}, "spread_across_methods_in_powers_of_ten": 2.4, "in_ωB97M-V": {"set_by": "the saddle", "ΔH_kJ_per_mol": 250, "log10_of_the_prefactor_of_exp(−ΔH/RT)_per_s": 13.2}}, "400 °C": {"log10_of_the_rate_per_s": {"ωB97M-V": -6.1, "PBE0-D3(BJ)": -5.7, "r²SCAN-D4": -4.4, "ωB97M(2)": -6.3, "CCSD(T)": -6.4}, "spread_across_methods_in_powers_of_ten": 2.1, "in_ωB97M-V": {"set_by": "the saddle", "ΔH_kJ_per_mol": 250, "log10_of_the_prefactor_of_exp(−ΔH/RT)_per_s": 13.3}}}, "species": [{"species": "P(OEt)3", "name": "triethoxyphosphine", "formula": "C6H15O3P", "spin": "singlet", "starts_relaxed": {"by the learned potential": 48, "by DFT, until clearly higher": 3}, "in_PBE0-D3(BJ)": {"bonds_to_the_centre": [{"ligand": "OEt", "count": 1, "distances_Å": {"P–O": 1.609}, "bond_order": 0.87, "relaxed_force_constant_N_per_m": 453, "ligand's_intrinsic_charge_e": -0.4}, {"ligand": "OEt", "count": 1, "distances_Å": {"P–O": 1.628}, "bond_order": 0.81, "relaxed_force_constant_N_per_m": 429, "ligand's_intrinsic_charge_e": -0.42}, {"ligand": "OEt", "count": 1, "distances_Å": {"P–O": 1.642}, "bond_order": 0.8, "relaxed_force_constant_N_per_m": 389, "ligand's_intrinsic_charge_e": -0.43}], "angles_degrees": {"O–P–O": [96, 98, 104]}, "centre's_charge_e": {"intrinsic": 1.24, "Bader": 2.3}, "dipole_moment_D": 1.52, "highest_filled_level_eV": -6.83, "orbital_gap_eV": 6.71, "zero_point_energy_kJ_per_mol": 562.6, "entropy_at_298_K_J_per_mol_K": 482, "strongest_harmonic_infrared_bands_[cm⁻¹,km/mol]": [[738, 126], [794, 88], [959, 151], [1080, 264], [1094, 302]], "atoms_Å": "P 0.000 0.000 0.000; C 1.213 1.143 -3.532; C 0.929 1.404 -2.077; O 0.747 0.145 -1.418; H 2.099 0.518 -3.648; H 1.385 2.086 -4.055; H 0.372 0.636 -4.008; H 0.029 2.011 -1.951; H 1.759 1.928 -1.598; C 1.471 2.233 2.816; C 0.378 1.449 2.138; O 0.758 1.206 0.788; H 2.405 1.670 2.819; H 1.641 3.179 2.299; H 1.194 2.450 3.849; H 0.208 0.495 2.652; H -0.566 2.003 2.146; C -2.718 0.089 -2.152; C -2.542 0.022 -0.653; O -1.423 0.790 -0.224; H -2.821 1.124 -2.480; H -3.614 -0.458 -2.452; H -1.860 -0.351 -2.664; H -2.424 -1.019 -0.327; H -3.414 0.433 -0.141"}}, {"species": "P(OH)(OEt)2", "name": "diethoxy(hydroxy)phosphine", "formula": "C4H11O3P", "spin": "singlet", "starts_relaxed": {"by the learned potential": 40, "by DFT, until clearly higher": 3}, "in_PBE0-D3(BJ)": {"bonds_to_the_centre": [{"ligand": "OH", "count": 1, "distances_Å": {"P–O": 1.652}, "bond_order": 0.81, "relaxed_force_constant_N_per_m": 387, "ligand's_intrinsic_charge_e": -0.43}, {"ligand": "OEt", "count": 1, "distances_Å": {"P–O": 1.604}, "bond_order": 0.88, "relaxed_force_constant_N_per_m": 469, "ligand's_intrinsic_charge_e": -0.4}, {"ligand": "OEt", "count": 1, "distances_Å": {"P–O": 1.628}, "bond_order": 0.81, "relaxed_force_constant_N_per_m": 429, "ligand's_intrinsic_charge_e": -0.42}], "angles_degrees": {"O–P–O": [97, 98, 103]}, "centre's_charge_e": {"intrinsic": 1.24, "Bader": 2.29}, "dipole_moment_D": 1.3, "highest_filled_level_eV": -6.94, "orbital_gap_eV": 6.73, "zero_point_energy_kJ_per_mol": 413.7, "entropy_at_298_K_J_per_mol_K": 428, "strongest_harmonic_infrared_bands_[cm⁻¹,km/mol]": [[785, 151], [959, 127], [972, 128], [1084, 370], [1115, 139]], "atoms_Å": "P 0.000 0.000 0.000; O -1.160 -0.651 0.980; H -1.073 -0.303 1.870; C -2.696 1.980 -2.034; C -2.011 0.706 -1.616; O -0.824 1.050 -0.890; H -3.595 1.749 -2.607; H -2.037 2.587 -2.656; H -2.984 2.570 -1.162; H -2.658 0.099 -0.979; H -1.725 0.105 -2.482; C 1.042 -3.221 -1.910; C 0.707 -2.422 -0.678; O 0.052 -1.222 -1.074; H 1.713 -2.661 -2.563; H 0.136 -3.458 -2.470; H 1.530 -4.157 -1.631; H 0.047 -2.986 -0.013; H 1.618 -2.178 -0.116"}}, {"species": "C2H4", "name": "ethylene", "formula": "C2H4", "smiles": "C=C", "spin": "singlet"}], "run_times": ["search over shapes, conformers and spins, with the learned potential OrbMol-v2, 3 runs (6 to 25 atoms): 14 to 111 s each on 4 vCPUs (AMD EPYC).", "PBE0-D3(BJ) relaxations and vibrations, in the DFT code, 2 runs (19 to 25 atoms): 136 to 251 s each on 8 vCPUs (AMD EPYC, Intel Xeon).", "single points in four functionals, with PBE0's charges and bond orders, in the DFT code, 3 runs (19 to 25 atoms): 98 to 166 s each on 8 vCPUs (AMD EPYC).", "PBE0-D3(BJ) relaxations and vibrations, in the DFT code (6 atoms): 10 s on 4 vCPUs (AMD EPYC).", "single points in four functionals, with PBE0's charges and bond orders, in the DFT code (6 atoms): 17 s on 4 vCPUs (AMD EPYC).", "CCSD(T) in a triple-zeta basis, and MP2 in a quadruple-zeta one, in the DFT code, 2 runs (25 atoms): 26 s each on one H100.", "CCSD(T) in a triple-zeta basis, and MP2 in a quadruple-zeta one, in the DFT code (19 atoms): 355 s on 16 vCPUs (AMD EPYC).", "CCSD(T) in a triple-zeta basis, and MP2 in a quadruple-zeta one, in the DFT code (6 atoms): 5 s on 4 vCPUs (AMD EPYC).", "search for the saddle point, with the learned potential OrbMol-v2 (25 atoms): 639 s on 4 vCPUs (AMD EPYC).", "PBE0-D3(BJ) saddle search and vibrations, in the DFT code (25 atoms): 208 s on 8 vCPUs (AMD EPYC)."]}